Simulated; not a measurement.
{"material": "amorphous Ge₂₈Sb₁₆Te₂₉Se₂₇", "nominal_atomic_percent": {"Ge": 28.0, "Sb": 16.0, "Se": 27.0, "Te": 29.0}, "how_its_cells_were_made": "A learned potential (a NEP) cooled 6 melts of about 100 atoms (starting temperature 1200 K) at 0.7 K/ps, under 0.3 GPa, and another, PET-MAD, annealed them. VASP, in r²SCAN+rVV10 without spin, then relaxed each glass's atoms and volume at 0 K. The melts were cooled under a load, which was chosen to bring six trial glasses near their measured densities. So fast a quench leaves more disorder than a real glass has, and the composition may really crystallise or unmix.", "cells": 6, "density": {"method": "The volume that VASP's r²SCAN+rVV10 gave after the learned potential's quench.", "known_error": "It was about 4% under the measured density in 32 chalcogenide glasses and films.", "g_per_cm3": 5.25}, "thermal_conductivity": {"method": "Calculated by the harmonic theory of Allen and Feldman, in r²SCAN+rVV10 without spin, by our plane-wave PAW DFT code. That relaxed each cell's atoms again at its volume, to 0.003 eV/Å, and found its force constants by perturbation theory, at 300 eV and Γ. They were interpolated to 4×4×4 wavevectors, with the long-ranged forces of the Born charges. Those forces are left out in cells 2, 3 and 6, and the levels there are smeared by 0.05 eV. A mode's diffusivity sums its couplings to the others by the heat flux, and we gave that sum's delta function a Gaussian's standard deviation of 0.33 to 0.34 meV, which is four spacings of the lower half of the modes. The modes have Bose–Einstein statistics, and the structure is frozen at every temperature. Anharmonicity, the long free paths of sound waves, any electrons' heat and a film's interfaces are left out.", "known_error": "It usually reads low, and it failed its check on changes. For about 35 chalcogenide glasses and films at room temperature, it gave a median of about 0.75 of the measured value, and 0.6 to 1.15 for eight in ten. Most bulk selenides read about 0.7, as did Ge₂Sb₂Te₅, the best-measured film, while one laboratory's films and two Te-rich glasses mostly read high. It followed the changes among bulk Ge–Ga–Se glasses, but among like tellurides it did worse than assuming none. Other temperatures are unchecked, and many such glasses soften or crystallise below 600 K.", "numerical_tests": "In tests on about ten chalcogenide cells, another k-point moved the value at 300 K by up to 4%, and the recommended 500 eV by about 1% at most. Leaving out the Born charges' forces lowered it by 2 to 6%. VASP's force constants, with our own sum, gave 7% more in one cell. Twice the atoms moved GeSe₂'s by −1 ± 3%.", "at_300_k_w_per_m_k": 0.15, "its_standard_error_over_the_cells": 0.005, "by_cell_at_300_k_w_per_m_k": {"1": 0.14, "2": 0.141, "3": 0.135, "4": 0.165, "5": 0.154, "6": 0.164}, "thermal_diffusivity_at_300_k_mm2_per_s": 0.116, "by_temperature_w_per_m_k": {"100 K": 0.138, "150 K": 0.145, "200 K": 0.148, "250 K": 0.149, "300 K": 0.15, "400 K": 0.15, "500 K": 0.151, "600 K": 0.151}, "notes_on_the_results": {"cautions": ["Cell 2: Its response to a field was very uneven, or off by over 10% by the program's estimate, so it was run again without the field."]}}, "minimum_thermal_conductivity": {"method": "Cahill and Pohl's formula, for comparison, with the speeds of sound from Voigt's averages of VASP's r²SCAN+rVV10 elastic constants. For those a learned potential proposed how the ions follow a strain.", "known_error": "It reads high. For about 35 chalcogenides, the value at 300 K was a median 1.3 times the measured one, and 1.1 to 2.1 for eight in ten. Such cells' Young's moduli average about 14% under the measured ones, so the speeds are probably a little low.", "longitudinal_and_transverse_speeds_km_per_s": [2.35, 1.29], "at_300_k_w_per_m_k": 0.27, "at_high_temperature_w_per_m_k": 0.28}, "thermodynamics": {"method": "Our harmonic sums over the same r²SCAN+rVV10 modes of our DFT code, at constant volume.", "known_error": "They weren't checked against measurements. They leave out anharmonicity, expansion, the glass transition and the configurational entropy.", "heat_capacity_j_per_g_k": {"100 K": 0.195, "150 K": 0.223, "200 K": 0.235, "250 K": 0.242, "300 K": 0.245, "400 K": 0.249, "500 K": 0.251, "600 K": 0.252}, "vibrational_entropy_at_300_k_j_per_k_and_mole_of_atoms": 44.8, "zero_point_energy_mev_per_atom": 22.1}, "vibrations": {"method": "Our sums over the same harmonic r²SCAN+rVV10 modes and Allen–Feldman diffusivities of our DFT code, with the cells pooled. A participation ratio is 1 where all atoms share a mode's energy equally.", "known_error": "They weren't checked against measurements. In four cells of various glasses, VASP's wavenumbers agreed within about 5 cm⁻¹ (root mean square). So small a cell describes the lowest band poorly, and overstates a localised mode's participation ratio.", "columns": ["per cent of the modes", "their mean diffusivity in mm²/s", "per cent of the conductivity at 300 K", "their mean participation ratio at Γ", "per cent of the infrared intensity at Γ, by the Born charges of cells 1, 4 and 5"], "by_wavenumber_per_cm": {"0 to 20": [2.4, 0.519, 10.9, 0.36, 0.4], "20 to 40": [9.5, 0.288, 24.3, 0.46, 2.4], "40 to 60": [13.3, 0.198, 23.4, 0.48, 4.7], "60 to 80": [13.8, 0.143, 17.5, 0.46, 8.0], "80 to 100": [11.0, 0.103, 10.0, 0.39, 9.1], "100 to 120": [6.6, 0.063, 3.7, 0.25, 11.8], "120 to 140": [6.0, 0.047, 2.4, 0.19, 10.7], "140 to 160": [8.2, 0.04, 2.8, 0.19, 10.2], "160 to 180": [7.0, 0.035, 2.1, 0.16, 10.5], "180 to 200": [5.4, 0.028, 1.3, 0.13, 8.9], "200 to 220": [6.0, 0.02, 1.0, 0.1, 7.8], "220 to 240": [4.1, 0.011, 0.4, 0.07, 6.0], "240 to 260": [2.7, 0.006, 0.1, 0.05, 3.3], "260 to 280": [2.7, 0.007, 0.1, 0.05, 4.2], "280 to 300": [1.1, 0.001, 0.0, 0.03, 1.8], "300 to 320": [0.1, 0.0, 0.0, 0.03, 0.0]}}, "dielectric_response": {"method": "Perturbation theory in r²SCAN+rVV10 by our DFT code, on one shifted k-point, with the ions' part from the harmonic modes at Γ. One soft mode can dominate that part in a cell, so these are medians over cells 1, 4 and 5.", "known_error": "These weren't checked against measurements, and defect levels in a quenched cell's gap can inflate them. In 99 chalcogenide cells the electronic constant was a median 6% above that of a method in VASP, and the static one 9%. In cells 1, 4 and 5, the program warned that the k-points may be too few for this response.", "electronic_dielectric_constant": 14.4, "static_dielectric_constant": 28.3, "mean_born_charges_e": {"Ge": 2.24, "Sb": 2.76, "Se": -2.1, "Te": -1.67}}, "run_times": ["r²SCAN+rVV10 relaxation, perturbation theory with a field and Allen–Feldman sums in our DFT code, 4 runs (100 atoms): 1,048 to 1,162 s each on 16 vCPUs (AMD EPYC).", "r²SCAN+rVV10 relaxation, perturbation theory and Allen–Feldman sums in our DFT code, 3 runs (100 atoms): 1,037 to 1,153 s each on 16 vCPUs (AMD EPYC)."]}